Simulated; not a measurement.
{"formula": "BaAuZn2Al", "space_group": "I4mm", "property": "Mössbauer parameters", "of": {"nucleus": "197Au"}, "method": {"name": "r²SCAN", "program": "dft", "known_error": "Those of linear gold(I) were 11 to 38% too small, and those of square-planar gold(III) up to 1.9 mm/s off, most of all where the measured one is near zero."}, "notes": ["Spin–orbit coupling is left out, which can move the gradients at and beside Au. In our tests it moved some heavy elements' by next to nothing, and Bi's in Bi₂Se₃ by over half.", "The line was fitted to shifts from −1.47 to +2.45 mm/s, so one outside that range may be further off."], "values": {"sites": {"Au": {"isomer_shift_mm_per_s": null, "quadrupole_splitting_mm_per_s": -1.24, "Vzz_1e21_V_per_m2": -11.7, "asymmetry": 0, "Vzz_axis": "along c (towards a neighbouring Al)"}}}, "structure": {"cell": {"a": 4.652, "c": 10.433}, "sites": [["Ba", "2a", 0, 0, 0], ["Au", "2a", 0, 0, 0.3813], ["Zn", "4b", 0, 0.5, 0.2474], ["Al", "2a", 0, 0, 0.6292]], "relaxed_in": "r²SCAN", "starting_structure": "a calculated one from the Open Quantum Materials Database"}, "ground_state": {"method": "r²SCAN", "program": "dft", "energy_above_hull_meV_per_atom": 97, "magnetic_order": "none"}, "notes_on_the_results": {"notes": ["The parameters are for atoms at rest. Velocities are for the γ ray of 77.3 keV. The splitting has the sign of eQVzz, for the ground level's tabulated quadrupole moment Q of +547 mb (Stone, IAEA, INDC(NDS)-0833, 2021).", "At Au the isomer shift comes out as +5.08 mm/s.", "By Löwdin's projections in the DFT code, Au's d orbitals hold 9.71 electrons, and dxy + dx²−y² − (dxz + dyz)/2 − dz² is +0.02, with z along the axis of Vzz. These counts move charge from anions to cations, so they compare only between sites with like neighbours, and to about 0.03 electron. A positive imbalance makes Vzz more positive, but uneven p orbitals, which aren't counted, often outweigh it.", "The isomer shift is against a source in Pt, from the density at the nucleus by a straight line that is fitted to the measured shifts of 12 sites. It misses those by nearly a fifth of their range, so the shift isn't given as a value."]}, "run_times": {"this_property": ["r²SCAN single point with electric field gradients (5 atoms, 3,888 k-points): 28 s on 4 vCPUs (Intel Xeon).", "r²SCAN single point with electric field gradients on a coarser k-mesh as a check (5 atoms, 1,600 k-points): 15 s on 4 vCPUs (Intel Xeon).", "r²SCAN single point (5 atoms, 864 k-points): 29 s on 4 vCPUs (Intel Xeon).", "Together these used 4.8 vCPU-minutes."]}}